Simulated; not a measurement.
{"formula": "In2O(PO4)", "space_group": "P-1", "property": "orbital make-up of the electronic states", "method": {"name": "r²SCAN, with Löwdin's projections of the states", "program": "our DFT code", "known_error": "In our tests on 61 crystals, our DFT code and VASP agreed within 0.05 eV on a centre and 1 point on a share nine times in ten, but another choice of orbitals often changes a share by 10 to 60% of itself, and typically moves a centre by 0.1 eV, or by 0.3 for an early metal's d and 0.7 for a metal's p."}, "notes": ["Our DFT code projects the states on free atoms' orbitals, made orthogonal by Löwdin's method, and our own script averages over energy, so counts and shares are approximate.", "A shell's centre is the mean energy of the middle 80% of its filled states, over all its element's atoms, and its marks are the means around their 10% and 90% points. Its count includes its share of the bonds, so a formally empty shell has one too.", "What a shell has below the lowest energy that is counted, as in the 2s bands of N, O and F, is left out, so its count can be short.", "Energies are from the valence-band top, and states are counted down to −12 eV, or −17 for In 5s. A shell may have gaps between its marks, so its centre is a mean and needn't be a level. Weight in a distant band can pull a mark far out, and the centre too.", "The shares of the highest filled and the lowest empty state are means over any states that are degenerate with them. Those within 0.3 eV can differ, since a flatter band nearby can outweigh that state.", "The rest of the states lies in shells that aren't named, such as most elements' outer s, or in no orbital, as between the atoms.", "These states are calculated without spin–orbit coupling, which would split In 5p.", "The remaining notes are on the crystal's structure and ground state.", "The gap in r²SCAN is typically 20 to 30% too narrow, by our tests."], "values": {"filled_shells": {"In 5s": {"electrons_per_atom": 0.7, "centre_eV": -4.56, "lower_mark_eV": -7.9, "upper_mark_eV": -0.2}, "In 5p": {"electrons_per_atom": 0.8, "centre_eV": -3.79, "lower_mark_eV": -7.3, "upper_mark_eV": -0.2}, "P 3p": {"electrons_per_atom": 1.0, "centre_eV": -6.14, "lower_mark_eV": -7.2, "upper_mark_eV": -3.8}, "O 2p": {"electrons_per_atom": 4.9, "centre_eV": -3.57, "lower_mark_eV": -7.0, "upper_mark_eV": -1.5}}, "shares_within_0.3_eV_of_the_valence_band_top_percent": {"O 2p": 39, "In 5p": 29, "In 5s": 27, "the rest": 5}, "shares_within_0.3_eV_of_the_conduction_band_bottom_percent": {"In 5s": 62, "O 2p": 14, "In 5p": 5, "P 3p": 2, "the rest": 16}, "shares_of_the_highest_filled_state_percent": {"O 2p": 37, "In 5p": 34, "In 5s": 24, "P 3p": 1, "the rest": 4}, "shares_of_the_lowest_empty_state_percent": {"In 5s": 63, "O 2p": 13, "In 5p": 4, "P 3p": 2, "the rest": 18}}, "structure": {"cell": {"a": 5.259, "b": 6.369, "c": 6.832, "alpha": 107.65, "beta": 109.26, "gamma": 95.76}, "sites": [["In", "2i", 0.0693, 0.2878, 0.0127], ["In", "2i", 0.3332, 0.8689, 0.7296], ["P", "2i", 0.3341, 0.3195, 0.6042], ["O", "2i", 0.1014, 0.3063, 0.3896], ["O", "2i", 0.2087, 0.1752, 0.7112], ["O", "2i", 0.256, 0.9865, 0.0359], ["O", "2i", 0.4214, 0.7673, 0.4374], ["O", "2i", 0.4433, 0.5639, 0.7749]], "relaxed_in": "r²SCAN", "starting_structure": "a measured one from the Crystallography Open Database"}, "ground_state": {"method": "r²SCAN", "program": "our DFT code", "energy_above_hull_meV_per_atom": 0, "magnetic_order": "none"}, "run_times": {"this_property": ["Our DFT code, r²SCAN single point with density of states (16 atoms, 100 k-points, 1,080-point k-mesh for the density of states): 45 s on 16 vCPUs (Intel Xeon)."]}}